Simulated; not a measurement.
{"formula": "Cu2WSe4", "space_group": "I-42m", "property": "quasiparticle band gap", "method": {"name": "G₀W₀ from r²SCAN with the DFT code's correction for the incomplete basis, without phonons or spin–orbit coupling, but for the values that name the coupling", "program": "The DFT code, with the basis correction from", "known_error": "In our tests on 40 compounds of Cu, G₀W₀ from r²SCAN with the basis correction and the self-energy's diagonal alone missed 26 measured band gaps by 0.3 eV on average (by 14% in the median) and by 0.8 at worst, and was too wide in 6 and too narrow in 20. It lay from 0.19 eV below to 0.78 eV above the 14 measured optical gaps, which excitons can lower, and differed from them by 7% in the median. Spin–orbit coupling was included in those tests."}, "notes": ["For the gap with spin–orbit coupling, each band edge is moved as the coupling moves it in r²SCAN.", "Coordinates of k are in the reciprocal axes of the conventional cell."], "structure": {"cell": {"a": 5.517, "c": 10.797}, "sites": [["Cu", "4c", 0, 0.5, 0], ["W", "2a", 0, 0, 0], ["Se", "8i", 0.2433, 0.2433, 0.1305]], "relaxed_in": "r²SCAN+rVV10", "starting_structure": "a calculated one from the Materials Project"}, "values": {"band_gap_eV": 2.17, "gap_type": "indirect", "valence_top_at": "zone-boundary point k = (0.5, 0.5, 0)", "conduction_bottom_at": "zone-boundary point k = (0, 0, 1)", "least_direct_gap_eV": 2.34, "least_direct_gap_at": "zone-boundary point k = (0.5, 0.5, 0)", "numerical_error_eV": 0.25, "quasiparticle_weight_at_valence_top": null, "quasiparticle_weight_at_conduction_bottom": 0.74, "gap_between_the_same_states_in_r²SCAN_eV": null, "gap_between_the_same_states_with_bare_exchange_eV": null, "band_gap_with_spin_orbit_eV": 2.1, "conduction_bottom_with_spin_orbit_at": "near k = (0.06, 0, 0.98)", "least_direct_gap_with_spin_orbit_eV": 2.3}, "ground_state": {"method": "r²SCAN+rVV10", "program": "dft", "energy_above_hull_meV_per_atom": 6, "band_gap_eV": 1.39, "band_gap_with_spin_orbit_eV": 1.35, "magnetic_order": "none"}, "notes_on_the_results": {"notes": ["G₀W₀ starts from r²SCAN without rVV10, whose gap on this structure is 1.40 eV.", "On 75 k-points, with the screening and the empty bands cut off at 100 eV, G₀W₀'s gap is an unconverged 2.11 eV at the final edges' k-points. Extrapolating the mesh, from 32 and 75 points, changes that by +0.01 eV. The DFT code's own correction for the incomplete basis, taken from two further runs on that finer mesh, one without it and one with it and with the program's own choice of bands and screening cutoff, changes it by +0.05 eV. An edge lies between the mesh's points, where the correction is interpolated. The numerical error is about ±0.25 eV, mostly from the basis. The basis's share of that error isn't measured for this crystal, but is taken as 40% of the correction, and at least 0.25 eV.", "The correction brings another state to the valence top, at a k-point that only the coarser mesh has, so its change is estimated from like states. Its weight Z and the gaps between the same states aren't given.", "The compact d levels of Cu converge very slowly with the basis in GW, so where they form a band edge, the gap rests on the DFT code's correction for that basis, and may be off by a few tenths of an eV.", "As is usual, this G₀W₀ takes only the self-energy's diagonal, and linearises the quasiparticle equation. The weights Z are from the runs without the basis correction.", "The DFT code gives the quasiparticle levels and their correction for the basis, and our own scripts extrapolate them in k-points and interpolate them onto a denser mesh of k-points."]}, "run_times": {"this_property": ["G₀W₀@r²SCAN quasiparticle energies with their ground state (7 atoms, 32 k-points, 431 bands, 100 eV screening cutoff): 44 s on 4 vCPUs (Intel Xeon).", "G₀W₀@r²SCAN quasiparticle energies with their ground state (7 atoms, 75 k-points, 431 bands, 100 eV screening cutoff): 22 s on 16 vCPUs (Intel Xeon).", "r²SCAN+rVV10 single point with band energies, 2 runs (7 atoms, 75 k-points): 11 s (bands at 1 k-point) and 15 s (bands at 16 k-points) on 4 vCPUs (Intel Xeon).", "G₀W₀@r²SCAN quasiparticle energies without the basis correction, with their ground state (7 atoms, 75 k-points, 431 bands, 100 eV screening cutoff): 71 s on 4 vCPUs (Intel Xeon).", "G₀W₀@r²SCAN quasiparticle energies with the basis correction, with their ground state (7 atoms, 75 k-points, 292 bands, 100 eV screening cutoff): 80 s on 4 vCPUs (Intel Xeon).", "r²SCAN single point, 2 runs (7 atoms): 7 s (75 k-points) and 15 s (245 k-points) on 4 vCPUs (AMD EPYC).", "r²SCAN single point with band energies, 2 runs (7 atoms, 75 k-points): 13 s (bands at 34 k-points) and 20 s (bands at 63 k-points) on 4 vCPUs (AMD EPYC).", "r²SCAN+SOC single point with band energies (7 atoms, 75 k-points, with a search for the band edges over many further k-points): 16 s on 16 vCPUs (Intel Xeon).", "r²SCAN single point with band energies (7 atoms, 75 k-points, bands at 1 k-point): 11 s on 4 vCPUs (Intel Xeon).", "Together these used 29 vCPU-minutes."]}}